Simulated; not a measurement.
{"material": "amorphous SiO₂/largely crystalline HfO₂ with an oxide layer of 50% Ba and 50% Tl, at 10.9×10¹⁴ cations/cm²", "family": "thinner and thicker dipole layers between amorphous silica and largely crystalline hafnia", "design": {"dopant": "Tl", "codopant": "Ba", "share": 50, "cations": 12}, "added_cations_1e14_per_cm2": {"Ba": 5.44, "Tl": 5.44}, "method": "Learned potentials made this structure. NEP89 quenched the two films, and PET-MAD relaxed them, and then, with every mass set to 25 u, melted the middle of the stack at 5000 K, held it at 3200 K for 4.5 ps, cooled it to 1400 K in 9 ps and then to 100 K, and relaxed it. r²SCAN at 500 eV (PAW, Γ point, dipole correction) then relaxed it for up to 12 steps, towards 0.12 eV/Å. Atoms tagged 0 stayed where the potentials put them, and those tagged 2 moved as one body. The undoped stacks' and crystalline oxides' values were calculated beforehand in the DFT code, with the same PAW files. A threshold shift is the vacuum step of a blank, which is the same stack with a layer of HfO₂, less this stack's. The blank's layer has as many cations as this one. What HSE06 adds to the blank is taken from a blank with eight. No cell was tested for whether bonds still join the silica to the hafnia.", "check_against_measurements": "At this dose the method failed its check. With La, Al and Y, mean shifts from the blank were 0.37 V off, where predicting no shift gives 0.29, though the three came out in the measured order. From the stack with no layer, which wasn't the check's zero, they were 0.20 V off. The measured values were interpolated or scaled from other doses, and the other elements and quantities are unchecked at this one. No measured shift was compared for Ba. No measured shift was compared for Tl.", "limits": "There is no silicon channel, gate metal or fixed charge, and the layer was put at the interface by hand. The potentials have no explicit long-range electrostatics. PET-MAD's energies favour large dipoles more than r²SCAN's do, so it probably exaggerates differences between layers. The slab's free faces can set its gap. The melt's height is fixed by an assumed volume for each oxide, which the added thickness mostly repeats.", "note": "This is one small glass. Its step scatters from glass to glass by 0.6 to 1.2 V, depending on the layer, so only the mean of many is a prediction. A state's shares are as the DFT code divides it among the atoms, and another division would give other shares.", "zero_of_the_shifts": "The blank only adds HfO₂ to HfO₂, which should shift nothing, yet its vacuum step lies 0.41 ± 0.05 V from that of the stack with no layer, for an unknown cause. So the zero of these shifts is unsure by about that much, and those from the blank were mostly more negative than the measured ones.", "threshold_shift_of_all_cells_V": {"mean": -1.543, "standard_error": 0.081, "cells": 124, "mean_from_the_stack_with_no_layer": -1.138}, "r2SCAN": {"vacuum_step_hafnia_less_silica_eV": -0.81, "slab_gap_eV": 2.314, "highest_filled_state_shares": {"O": 0.63, "Si": 0.0, "Hf": 0.01, "Tl": 0.32, "Ba": 0.04}, "lowest_empty_state_shares": {"O": 0.31, "Si": 0.01, "Hf": 0.03, "Tl": 0.52, "Ba": 0.13}, "threshold_shift_V": -1.105, "largest_force_left_eV_per_angstrom": 0.776, "dopants": {"Ba": {"effective_coordination_number": 4.15, "oxygen_bond_angstrom": 2.606, "share_of_its_oxygens_on_Si": 0.35, "share_of_its_oxygens_on_Hf": 0.61}, "Tl": {"effective_coordination_number": 3.35, "oxygen_bond_angstrom": 2.567, "share_of_its_oxygens_on_Si": 0.55, "share_of_its_oxygens_on_Hf": 0.4}}, "Si_O_Si_bridges": 44, "oxygens_on_one_Si": 8, "O_O_bonds": 0}, "structure_from_the_learned_potentials": {"cell_angstrom": [10.5, 10.5, 31.0], "elements": "O Si Si Si O O O Si O O O Si Si O Si O Si Si Si O Si O O Si O O O Si Si O O O O O Si O O Si O O Si O O O O Si O O Si O O O O Si O Si O O O Si Si O O Si O O O O O O O O O O O O O O O Hf O O O Hf O O O Hf O O Hf O Hf O O O O Hf O O O Hf O O Hf O O Hf Hf Hf O O O Hf O Hf O O O O O Hf Hf Hf Hf O O O Hf Hf O O Hf O O O Hf Hf Hf O Hf O O O O Tl Tl O O O Tl Tl Ba Ba Tl O O O O Ba Ba O Ba Tl Ba", "tags": "001111000001101110010001101001100011101001111100110101001111100011011110122121111112121212212111211222211221211221212212121221111222122211212221111111111111111111111", "positions_angstrom": [[3.377, 3.662, 5.941], [4.443, 4.417, 6.924], [6.942, 6.321, 9.097], [3.366, 1.145, 13.195], [7.199, 6.734, 12.591], [0.731, 5.598, 11.552], [4.053, 10.207, 8.389], [3.452, 9.07, 7.386], [10.32, 10.194, 5.754], [0.429, 7.787, 7.037], [9.6, 4.135, 7.252], [1.796, 2.867, 15.403], [4.994, 9.861, 9.663], [0.727, 4.237, 5.297], [5.539, 1.641, 11.398], [2.572, 1.872, 11.97], [1.454, 9.494, 13.087], [1.226, 7.245, 8.386], [0.24, 4.218, 8.371], [2.592, 3.04, 16.811], [5.361, 7.169, 6.869], [0.87, 9.965, 8.209], [9.397, 2.346, 5.263], [8.088, 7.652, 11.57], [0.853, 1.366, 9.951], [4.699, 8.564, 6.482], [7.133, 1.215, 11.334], [9.644, 3.925, 5.665], [10.428, 0.563, 8.884], [0.841, 9.191, 14.486], [9.122, 0.091, 9.75], [4.219, 6.012, 6.802], [7.773, 5.666, 7.896], [6.551, 6.678, 5.877], [1.039, 1.571, 11.534], [4.621, 0.566, 10.676], [10.103, 3.922, 9.818], [0.819, 9.331, 6.709], [5.242, 3.064, 10.772], [2.749, 7.837, 8.224], [1.814, 3.294, 6.143], [7.978, 7.072, 10.074], [0.621, 0.177, 12.284], [2.856, 1.737, 14.598], [6.717, 4.15, 13.511], [0.545, 7.208, 11.348], [6.019, 4.172, 6.532], [0.948, 5.666, 8.482], [7.675, 10.412, 10.448], [6.588, 10.119, 9.299], [9.992, 1.498, 7.631], [9.634, 7.602, 12.029], [1.41, 1.772, 5.733], [4.684, 4.382, 9.959], [2.364, 9.515, 6.258], [7.235, 5.285, 6.387], [3.686, 5.158, 10.913], [4.748, 8.503, 10.399], [0.648, 7.738, 9.835], [10.233, 4.296, 11.394], [7.807, 5.278, 13.263], [4.112, 3.984, 8.449], [5.928, 7.349, 8.397], [10.37, 1.303, 6.049], [6.095, 5.217, 9.876], [0.184, 2.863, 12.058], [1.483, 3.366, 7.741], [7.675, 9.22, 11.573], [4.966, 1.518, 12.967], [1.828, 7.566, 17.465], [1.636, 8.078, 12.214], [8.346, 4.826, 5.27], [7.515, 1.888, 16.657], [3.462, 5.281, 23.919], [10.461, 0.03, 23.916], [8.691, 1.455, 22.073], [6.96, 7.808, 23.729], [3.758, 6.81, 19.745], [9.316, 8.524, 17.405], [3.437, 7.805, 21.634], [5.178, 6.636, 21.994], [3.491, 9.276, 20.046], [1.711, 1.269, 22.101], [10.462, 3.807, 25.305], [5.184, 9.239, 22.059], [8.71, 2.513, 25.676], [9.188, 5.755, 18.3], [1.711, 1.143, 24.199], [1.552, 3.699, 21.317], [5.21, 7.765, 25.684], [3.462, 3.805, 25.302], [3.432, 10.118, 17.471], [5.213, 1.142, 24.199], [8.562, 5.636, 14.632], [0.279, 1.255, 19.912], [0.546, 9.003, 19.589], [3.46, 2.554, 23.715], [10.48, 2.435, 21.513], [5.225, 1.603, 22.085], [1.715, 4.953, 25.736], [3.461, 0.027, 23.913], [8.711, 6.399, 24.216], [1.71, 2.513, 25.67], [4.188, 3.928, 20.397], [0.03, 7.382, 18.349], [8.712, 10.21, 25.733], [10.462, 5.283, 23.923], [6.956, 8.117, 21.532], [10.46, 9.062, 25.311], [1.773, 10.478, 20.43], [0.353, 2.119, 15.487], [5.211, 2.512, 25.671], [10.454, 2.558, 23.718], [8.629, 5.511, 20.312], [5.212, 4.952, 25.734], [0.01, 7.995, 21.648], [10.452, 7.81, 23.73], [8.709, 7.766, 25.691], [8.765, 9.022, 21.393], [6.96, 2.556, 23.716], [5.026, 7.863, 16.945], [8.711, 1.146, 24.201], [7.081, 2.559, 21.526], [5.214, 6.394, 24.212], [6.963, 3.805, 25.304], [1.694, 9.182, 21.921], [6.433, 9.306, 19.854], [3.404, 1.288, 20.138], [5.113, 0.073, 20.593], [3.461, 9.061, 25.308], [6.963, 5.281, 23.921], [1.712, 10.208, 25.73], [3.578, 8.258, 18.161], [5.21, 10.208, 25.731], [1.709, 7.766, 25.683], [8.713, 4.954, 25.737], [5.349, 5.513, 20.012], [3.276, 2.705, 21.607], [6.962, 9.06, 25.31], [1.806, 6.686, 22.113], [1.712, 6.396, 24.213], [6.962, 0.028, 23.916], [3.459, 7.806, 23.728], [6.525, 1.526, 19.914], [9.134, 3.577, 20.591], [4.217, 4.158, 13.29], [5.171, 9.932, 15.817], [5.717, 4.959, 18.176], [6.835, 4.439, 21.008], [8.672, 6.55, 22.096], [9.41, 3.095, 17.588], [1.861, 4.718, 19.172], [8.538, 10.446, 19.062], [7.265, 6.621, 16.831], [0.346, 6.356, 14.906], [1.762, 4.26, 14.599], [8.852, 4.705, 12.097], [10.417, 6.574, 20.252], [3.046, 10.033, 13.155], [1.01, 10.362, 16.607], [8.28, 2.116, 14.351], [7.062, 6.786, 19.944], [4.28, 7.271, 12.222], [3.379, 5.406, 16.212], [5.149, 2.526, 17.755]]}, "structure_after_r2SCAN": {"cell_angstrom": [10.5, 10.5, 31.0], "elements": "O Si Si Si O O O Si O O O Si Si O Si O Si Si Si O Si O O Si O O O Si Si O O O O O Si O O Si O O Si O O O O Si O O Si O O O O Si O Si O O O Si Si O O Si O O O O O O O O O O O O O O O Hf O O O Hf O O O Hf O O Hf O Hf O O O O Hf O O O Hf O O Hf O O Hf Hf Hf O O O Hf O Hf O O O O O Hf Hf Hf Hf O O O Hf Hf O O Hf O O O Hf Hf Hf O Hf O O O O Tl Tl O O O Tl Tl Ba Ba Tl O O O O Ba Ba O Ba Tl Ba", "tags": "001111000001101110010001101001100011101001111100110101001111100011011110122121111112121212212111211222211221211221212212121221111222122211212221111111111111111111111", "positions_angstrom": [[3.377, 3.662, 5.941], [4.443, 4.417, 6.924], [6.944, 6.322, 9.101], [3.392, 1.123, 13.198], [7.25, 6.802, 12.606], [0.719, 5.595, 11.558], [4.053, 10.207, 8.389], [3.452, 9.07, 7.386], [10.32, 10.194, 5.754], [0.429, 7.787, 7.037], [9.6, 4.135, 7.252], [2.031, 2.705, 15.712], [5.004, 9.885, 9.661], [0.727, 4.237, 5.297], [5.54, 1.671, 11.404], [2.586, 1.854, 11.976], [1.513, 9.484, 13.11], [1.226, 7.245, 8.386], [0.24, 4.218, 8.371], [3.177, 2.79, 16.901], [5.361, 7.169, 6.869], [0.87, 9.965, 8.209], [9.397, 2.346, 5.263], [8.108, 7.708, 11.556], [0.844, 1.355, 9.972], [4.699, 8.564, 6.482], [7.132, 1.272, 11.27], [9.644, 3.925, 5.665], [10.428, 0.563, 8.884], [0.98, 9.17, 14.543], [9.119, 0.093, 9.73], [4.219, 6.012, 6.802], [7.773, 5.666, 7.896], [6.551, 6.678, 5.877], [1.052, 1.558, 11.555], [4.635, 0.599, 10.658], [10.072, 3.937, 9.813], [0.819, 9.331, 6.709], [5.179, 3.099, 10.812], [2.749, 7.837, 8.224], [1.814, 3.294, 6.143], [7.974, 7.083, 10.077], [0.652, 0.166, 12.329], [2.832, 1.652, 14.596], [6.615, 4.312, 13.514], [0.562, 7.21, 11.352], [6.019, 4.172, 6.532], [0.948, 5.666, 8.482], [7.664, 10.453, 10.423], [6.59, 10.133, 9.269], [9.992, 1.498, 7.631], [9.654, 7.65, 12.004], [1.41, 1.772, 5.733], [4.677, 4.411, 9.957], [2.364, 9.515, 6.258], [7.235, 5.285, 6.387], [3.69, 5.261, 10.857], [4.773, 8.525, 10.402], [0.665, 7.739, 9.839], [10.206, 4.301, 11.39], [7.787, 5.347, 13.29], [4.112, 3.984, 8.449], [5.928, 7.349, 8.397], [10.37, 1.303, 6.049], [6.117, 5.195, 9.865], [0.22, 2.885, 12.058], [1.483, 3.366, 7.741], [7.676, 9.264, 11.55], [4.977, 1.526, 12.97], [2.268, 6.825, 17.76], [1.652, 8.067, 12.229], [8.346, 4.826, 5.27], [7.779, 2.308, 16.873], [4.116, 4.864, 24.312], [11.115, -0.387, 24.309], [9.354, 0.984, 22.456], [7.615, 7.391, 24.122], [4.158, 6.404, 20.205], [9.832, 8.148, 17.758], [4.06, 7.483, 22.056], [5.805, 6.246, 22.383], [4.255, 8.871, 20.429], [2.399, 0.817, 22.447], [11.116, 3.39, 25.698], [5.838, 8.856, 22.5], [9.364, 2.096, 26.07], [9.62, 5.34, 18.649], [2.366, 0.727, 24.592], [2.194, 3.278, 21.788], [5.865, 7.349, 26.078], [4.116, 3.388, 25.695], [3.075, 9.666, 18.276], [5.868, 0.726, 24.592], [8.594, 5.598, 14.651], [0.952, 0.872, 20.274], [1.175, 8.479, 19.919], [4.114, 2.137, 24.109], [11.162, 1.992, 21.937], [5.885, 1.211, 22.478], [2.37, 4.536, 26.129], [4.116, -0.39, 24.306], [9.366, 5.982, 24.609], [2.365, 2.096, 26.063], [4.774, 3.546, 20.78], [0.5, 6.912, 18.69], [9.366, 9.793, 26.126], [11.117, 4.866, 24.317], [7.599, 7.698, 21.952], [11.115, 8.646, 25.705], [2.466, 10.088, 20.583], [0.596, 1.982, 16.006], [5.866, 2.095, 26.064], [11.108, 2.141, 24.111], [9.18, 5.078, 20.726], [5.866, 4.535, 26.128], [0.717, 7.527, 21.999], [11.107, 7.393, 24.123], [9.363, 7.35, 26.084], [9.446, 8.547, 21.82], [7.614, 2.139, 24.11], [5.264, 7.903, 17.333], [9.365, 0.729, 24.595], [7.772, 2.162, 21.92], [5.868, 5.978, 24.606], [7.617, 3.388, 25.697], [2.351, 8.788, 22.144], [7.138, 8.907, 20.324], [4.109, 0.908, 20.474], [5.803, -0.321, 21.011], [4.116, 8.644, 25.701], [7.618, 4.864, 24.314], [2.367, 9.791, 26.123], [3.833, 7.802, 18.651], [5.865, 9.791, 26.124], [2.363, 7.35, 26.076], [9.368, 4.537, 26.13], [5.858, 5.193, 20.478], [3.919, 2.27, 22.001], [7.616, 8.644, 25.704], [2.428, 6.301, 22.523], [2.366, 5.979, 24.606], [7.617, -0.389, 24.309], [4.114, 7.389, 24.121], [7.22, 1.132, 20.312], [9.723, 3.171, 21.169], [4.136, 4.158, 13.245], [4.832, 10.026, 16.443], [6.004, 4.89, 18.541], [7.391, 3.992, 21.257], [9.276, 6.09, 22.484], [9.653, 2.752, 18.07], [2.406, 4.252, 19.594], [9.258, 9.995, 19.696], [7.567, 6.465, 17.324], [0.461, 6.289, 14.943], [1.797, 4.17, 15.059], [8.856, 4.702, 12.164], [11.004, 6.088, 20.592], [3.105, 10.007, 13.11], [0.994, 10.058, 16.828], [8.585, 2.573, 14.682], [7.637, 6.384, 20.356], [4.334, 7.309, 12.247], [3.741, 5.141, 16.328], [5.623, 2.448, 18.241]]}, "run_times": ["melt and quench of 2 cells with the learned potential PET-MAD, 64 runs (165 atoms): 3,746 to 5,618 s each on 4 vCPUs (AMD EPYC).", "r²SCAN relaxation, 124 runs (165 atoms): 135 to 843 s each on 16 vCPUs (AMD EPYC, Intel Xeon).", "HSE06 single point, 4 runs (165 atoms): 507 to 550 s each on 16 vCPUs (AMD EPYC)."]}